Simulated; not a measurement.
{"series": "Permittivity and gap: a (100) superlattice of rutile TiO₂ and HfO₂, stress-free", "what_changes": "the number of planes of each", "about": "These values are gathered from the members' own records, and the series may have further members that aren't given here. A pair of members is compared in the methods that have both. The methods disagree on it if two put it in opposite orders, each by more than any stated margin, and it's otherwise too close to tell if one is within that margin. Signs are counted likewise. A percentage is null where the mean size is within the margin. Agreement between methods doesn't show that they're right.", "quantities": [{"quantity": "1000 over the mean static permittivity"}, {"quantity": "the gap, in eV", "methods_and_checks": [{"for": ["TiO₂ alone"], "about": "DFT in VASP at 0 K, in small ordered cells, from structures that the learned potential PET-MAD proposed. Each functional has its own relaxations, but for the hybrids and any G₀W₀, which are on the r²SCAN+rVV10 structures. Of the checks against measurements that bear on such cells, HSE06 passed 1 and missed none, as the members' records say."}, {"for": ["7 and 1", "5 and 1", "3 and 1", "2 and 1", "1 and 1", "2 and 2", "3 and 3", "1 and 3"], "about": "DFT in VASP at 0 K, in small ordered cells, from structures that the learned potential PET-MAD proposed. Each functional has its own relaxations, but for the hybrids and any G₀W₀, which are on the r²SCAN+rVV10 structures. Of the checks against measurements that bear on such cells, HSE06 passed 1 and missed none, as the members' records say. None was of a superlattice."}], "agreement": {"margin": 0.02, "all methods": {"on_each_pair's_order": {"agree": 36, "disagree": 0}}}}, {"quantity": "1000 over the static permittivity normal to the layers", "methods_and_checks": ["DFT in VASP at 0 K, in small ordered cells, from structures that the learned potential PET-MAD proposed. Each functional has its own relaxations. A ferroelectric cell's permittivity is that of one frozen domain. So a dopant or strain that makes it more polar can lower it here, and yet raise it at room temperature, by bringing the Curie point nearer. No such permittivity has a check against measurements. Of the checks against measurements that bear on such cells, r²SCAN+rVV10 passed 1 and missed 2, as the members' records say. None was of a superlattice. Undoped rutile TiO₂ is much too soft here. Its permittivity in r²SCAN+rVV10 is about 270 along a and 440 along c, against a measured 90 and 167 at room temperature, and 115 and 251 at 4 K (Samara and Peercy). So it probably turns polar too readily with strain or dopants. In PBEsol even the stress-free crystal distorts, by its vibration at (½, ½, ¼), which the real one doesn't."], "agreement": {"margin": 0.5, "all methods": {"on_each_pair's_order": {"agree": 25, "disagree": 0, "too_close_to_tell": 3}}}}, {"quantity": "the permittivity between fields of ±1 MV/cm normal to the layers", "methods_and_checks": ["DFT in VASP at 0 K, in small ordered cells, from structures that the learned potential PET-MAD proposed. Each functional has its own relaxations. Of the checks against measurements that bear on such cells, r²SCAN+rVV10 passed none and missed 1, as the members' records say. None was of a superlattice."], "agreement": {"margin": 3.6, "all methods": {"on_each_pair's_order": {"agree": 25, "disagree": 0, "too_close_to_tell": 3}}}}]}